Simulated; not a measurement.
{"formula": "NbO(PO4)", "space_group": "Pna2_1", "property": "large polarons", "method": {"name": "r²SCAN, by Fröhlich's model and Feynman's solution of it, from the band masses, the Born charges and the vibrations at Γ", "program": "dft", "known_error": "In our tests on six simple semiconductors and halides, the electrons' coupling lay within 20% of the value that follows from measurements in five (listed by Devreese, arXiv:cond-mat/0004497) and was half of it in CuCl (whose measured phonon we took from memory), and holes, edges of d or f bands and compounds of Pb, Bi or Po weren't tested."}, "notes": ["Masses are in electron masses, at the polar phonons' energy from each band edge, and α is the Fröhlich coupling. The model leaves out short-range forces, which can trap a carrier whatever its α.", "Here k is in the reciprocal vectors of the cell that is given.", "The remaining notes are on the crystal's structure and ground state.", "The gap in r²SCAN is typically 20 to 30% too narrow, by our tests."], "values": {"electron_frohlich_coupling": 3.91, "electron_polaron_binding_meV": 366, "electron_polaron_mass_m_e": null, "hole_frohlich_coupling": null, "hole_polaron_binding_meV": null, "hole_polaron_mass_m_e": null, "mean_longitudinal_polar_phonon_meV": 87}, "structure": {"cell": {"a": 11.329, "b": 6.703, "c": 5.35}, "sites": [["Nb", "4a", 0.0624, 0.1676, 0], ["P", "4a", 0.154, 0.4716, 0.4895], ["O", "4a", 0.005, 0.017, 0.2723], ["O", "4a", 0.082, 0.6652, 0.5008], ["O", "4a", 0.1221, 0.3363, 0.7078], ["O", "4a", 0.1329, 0.3696, 0.2394], ["O", "4a", 0.2147, 0.0272, 0.0063]], "relaxed_in": "r²SCAN", "starting_structure": "a calculated one from the Materials Project"}, "ground_state": {"method": "r²SCAN", "program": "dft", "energy_above_hull_meV_per_atom": 0, "magnetic_order": "none"}, "notes_on_the_results": {"notes": ["ε∞ is 3.85 and ε₀ is 28.7, and 1/ε∞ − 1/ε₀, as a mean over directions, is 0.220. The longitudinal polar modes that screen most lie between 46 and 152 meV. One mean stands for them only roughly.", "Electrons, at Γ: the conductivity mass is 1.1, and α uses ⟨√m⟩² = 2.0. Summed over the polar modes, α is 3.91, and with a mean phonon of 88 meV the length √(ħ/2mω) is 4.7 Å. The polaron is bound by 366 meV, and its mass is 6.0. With the band's anisotropy, the coupling adds to the polaron's mass, to first order, as α = 6.98 would in a round band. By direction and band, the masses run from about 0.36 to 13 or more, so one mass stands for them only roughly. The polaron's mass counts as no value, since at so strong a coupling it rises steeply with any error in α, and the carrier may trap itself. Many carriers would lie further from the edge than the band was followed, so the conductivity mass and the polaron's mass are rough.", "Holes, at the zone-boundary point k = (0.5, 0.5, 0): the conductivity mass is 3.5, and α uses ⟨√m⟩² = 4.0, over 2 bands. Summed over the polar modes, α is 5.60, and with a mean phonon of 88 meV the length √(ħ/2mω) is 3.3 Å. The polaron is bound by 544 meV, and its mass is 42. With the band's anisotropy, the coupling adds to the polaron's mass, to first order, as α = 8.37 would in a round band. The bands' mixing, which is left out, would make the polaron heavier. By direction and band, the masses run from about 1.4 to 48 or more, so one mass stands for them only roughly. The polaron's binding and mass are unsure, since so strongly coupled a carrier may well trap itself and hop, which a large polaron's model doesn't describe. The conductivity mass and the polaron's mass are unsure, since they depend on how the band is interpolated and averaged between the calculated directions. None of these numbers for the holes counts as a value, since their masses depend too much on how the band is interpolated between the calculated directions, and since in r²SCAN another valley at Γ, or a flat stretch of the band, lies within 0.05 eV of their edge, and the model leaves that out.", "Each band within 0.12 eV of an edge is calculated out to 0.4 Å⁻¹ from it, and interpolated smoothly between the calculated directions. The conductivity mass is from the carriers' mean squared speed in those bands, by Boltzmann's weights. Their kT is set to two fifths of the phonons' energy, so that a parabolic band's current would be carried at that energy.", "For the coupling and the range of masses, a band is taken as a parabola in each direction, which understates α and the polaron's mass where it flattens further out. Where it doesn't reach the phonons' energy, the parabola is fitted where it comes nearest to that, and is rough. In the coupling, a split-off band counts by its Boltzmann factor at 300 K, or is left out if it's over 0.04 eV away and flat in some direction. A polaron's mass is the conductivity mass times the factor that Feynman's whole solution gives for the ellipsoid that best fits its band."]}, "run_times": {"this_property": ["r²SCAN DFPT Γ-point phonons, permittivity and Born charges with their ground state (28 atoms, 40 k-points, further k-points of its own for the field's response): 1.8 min on 16 vCPUs (AMD EPYC).", "r²SCAN single point with band energies, 2 runs (28 atoms, 24 k-points, bands at 56 k-points): 21 s each on 16 vCPUs (AMD EPYC).", "r²SCAN single point with band energies, 2 runs (28 atoms, 24 k-points, bands at 4 k-points): 21 s each on 4 vCPUs (AMD EPYC).", "Together these used 43 vCPU-minutes."]}}